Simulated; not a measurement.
{"material": "amorphous Ge₂₆Te₄₉S₂₅", "nominal_atomic_percent": {"Ge": 26.0, "S": 25.0, "Te": 49.0}, "how_its_cells_were_made": "A learned potential (a NEP) cooled 6 melts of about 100 atoms (starting temperature 1200 K) at 0.7 K/ps, under 0.3 GPa, and another, PET-MAD, annealed them. VASP, in r²SCAN+rVV10 without spin, then relaxed each glass's atoms and volume at 0 K. The melts were cooled under a load, which was chosen to bring six trial glasses near their measured densities. So fast a quench leaves more disorder than a real glass has, and the composition may really crystallise or unmix.", "cell": "Number 5 of 6. One cell's values scatter about the glass's.", "atoms_in_the_cell": {"Ge": 26, "S": 25, "Te": 49}, "structure": {"method": "A learned potential's quench, last relaxed in r²SCAN+rVV10 by our DFT code.", "cubic_cell_side_angstrom": 14.658, "positions_angstrom": {"Ge": [[7.42, 0.39, 5.16], [5.65, 1.93, 10.9], [11.77, 4.1, 14.0], [3.9, 13.57, 10.58], [13.97, 9.84, 7.02], [5.47, 2.91, 1.62], [6.5, 8.47, 0.7], [2.73, 6.57, 7.02], [2.4, 8.93, 7.8], [4.19, 5.82, 0.12], [11.67, 2.49, 10.93], [14.2, 7.65, 3.89], [4.83, 5.48, 10.52], [3.89, 0.05, 3.73], [1.02, 5.65, 9.77], [0.68, 11.94, 12.68], [10.58, 10.14, 9.75], [8.89, 2.06, 0.94], [7.58, 10.25, 4.58], [9.93, 0.27, 3.66], [6.82, 14.1, 8.9], [14.34, 10.48, 1.31], [6.22, 7.44, 7.62], [8.66, 0.87, 11.98], [14.63, 2.67, 12.59], [1.52, 10.43, 4.27]], "S": [[4.04, 3.34, 11.33], [7.94, 13.99, 3.22], [7.53, 2.96, 2.52], [10.85, 0.95, 12.32], [13.25, 2.45, 14.36], [8.64, 14.11, 10.23], [5.19, 0.04, 12.05], [13.11, 8.97, 2.42], [7.6, 2.79, 11.57], [9.55, 3.71, 14.24], [9.26, 1.69, 5.26], [3.08, 5.11, 8.86], [10.78, 1.4, 1.93], [4.68, 7.51, 1.53], [5.32, 12.48, 9.28], [5.78, 1.4, 8.72], [14.27, 11.19, 5.12], [1.67, 11.11, 2.15], [1.7, 8.17, 4.14], [4.72, 12.61, 3.9], [11.65, 4.56, 11.8], [13.8, 1.85, 10.7], [13.24, 7.77, 5.9], [5.68, 4.15, 14.42], [2.33, 14.64, 9.35]], "Te": [[10.75, 5.3, 6.26], [3.69, 3.97, 3.23], [10.71, 7.63, 4.63], [4.91, 6.5, 5.6], [7.99, 6.46, 12.55], [11.6, 13.22, 4.58], [11.37, 14.6, 8.19], [2.04, 4.93, 1.18], [6.73, 10.84, 1.64], [3.74, 7.1, 12.56], [13.07, 2.39, 5.09], [7.85, 0.0, 14.3], [10.28, 11.16, 1.01], [4.84, 11.37, 14.07], [8.47, 6.86, 0.86], [2.07, 1.23, 13.1], [1.44, 14.28, 4.52], [1.14, 4.77, 5.88], [10.4, 7.79, 12.69], [8.43, 8.81, 7.02], [11.36, 7.69, 10.12], [0.83, 8.24, 9.86], [4.65, 0.43, 1.27], [10.32, 10.85, 3.87], [10.52, 2.56, 8.65], [7.27, 5.31, 8.74], [0.74, 5.17, 12.33], [8.04, 11.45, 12.44], [8.02, 7.61, 3.71], [7.78, 13.05, 6.76], [8.15, 4.59, 6.2], [7.99, 10.32, 9.43], [13.66, 5.24, 3.0], [12.68, 12.49, 0.97], [5.18, 1.72, 5.31], [10.81, 11.44, 12.03], [13.77, 12.65, 10.68], [13.81, 0.46, 6.99], [6.22, 8.98, 12.76], [11.54, 11.11, 7.52], [3.02, 11.35, 11.64], [4.64, 8.63, 9.28], [12.45, 6.28, 0.6], [1.06, 12.69, 8.72], [14.46, 1.14, 2.97], [1.08, 13.8, 14.54], [14.1, 4.48, 8.06], [3.58, 11.31, 5.65], [0.15, 9.54, 13.6]]}}, "density": {"method": "The volume that VASP's r²SCAN+rVV10 gave after the learned potential's quench.", "known_error": "It was about 4% under the measured density in 32 chalcogenide glasses and films.", "g_per_cm3": 4.71}, "thermal_conductivity": {"method": "Calculated by the harmonic theory of Allen and Feldman, in r²SCAN+rVV10 without spin, by our plane-wave PAW DFT code. That relaxed the cell's atoms again at its volume, to 0.003 eV/Å, and found its force constants by perturbation theory, at 300 eV and Γ. They were interpolated to 4×4×4 wavevectors, with the long-ranged forces of the Born charges. A mode's diffusivity sums its couplings to the others by the heat flux, and we gave that sum's delta function a Gaussian's standard deviation of 0.39 meV, which is four spacings of the lower half of the modes. The modes have Bose–Einstein statistics, and the structure is frozen at every temperature. Anharmonicity, the long free paths of sound waves, any electrons' heat and a film's interfaces are left out.", "known_error": "It usually reads low, and it failed its check on changes. For about 35 chalcogenide glasses and films at room temperature, it gave a median of about 0.75 of the measured value, and 0.6 to 1.15 for eight in ten. Most bulk selenides read about 0.7, as did Ge₂Sb₂Te₅, the best-measured film, while one laboratory's films and two Te-rich glasses mostly read high. It followed the changes among bulk Ge–Ga–Se glasses, but among like tellurides it did worse than assuming none. Other temperatures are unchecked, and many such glasses soften or crystallise below 600 K.", "cautions": ["Some of these results are doubtful; see the notes after them."], "at_300_k_w_per_m_k": 0.135, "along_x_y_and_z_at_300_k_w_per_m_k": [0.137, 0.116, 0.151], "by_temperature_w_per_m_k": {"100 K": 0.124, "150 K": 0.13, "200 K": 0.133, "250 K": 0.134, "300 K": 0.135, "400 K": 0.136, "500 K": 0.136, "600 K": 0.137}, "notes_on_the_results": {"cautions": ["In this cell, some interpolated modes away from Γ are imaginary, and are left out."]}}, "dielectric_response": {"method": "Perturbation theory in r²SCAN+rVV10 by our DFT code, on one shifted k-point, with the ions' part from the harmonic modes at Γ. One soft mode can dominate that part in a cell.", "known_error": "These weren't checked against measurements, and defect levels in a quenched cell's gap can inflate them. In 99 chalcogenide cells the electronic constant was a median 6% above that of a method in VASP, and the static one 9%. In this cell, the program warned that the k-points may be too few for this response.", "electronic_dielectric_constant": 11.8, "static_dielectric_constant": 20.5, "mean_born_charges_e": {"Ge": 2.48, "S": -1.86, "Te": -0.37}}, "run_times": ["r²SCAN+rVV10 relaxation, perturbation theory with a field and Allen–Feldman sums in our DFT code (100 atoms): 1,050 s on 16 vCPUs (AMD EPYC)."]}